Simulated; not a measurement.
{"material": "amorphous Co₈₁Zr₁₉", "nominal_atomic_percent": {"Co": 81.0, "Zr": 19.0}, "how_its_cells_were_made": "The learned potential PET-OMat-S 1.0 cooled 4 melts of about 100 atoms (starting temperature 1600 to 1800 K) at 13 to 14 K/ps, with its pressure corrected to DFT's, to 45% of their starting temperature, and then to 300 K in a few ps. VASP, in r²SCAN at one k-point, with collinear spin from a ferromagnetic start, then relaxed each glass's atoms and volume at 0 K. So fast a quench leaves more disorder than a real glass has, and the composition may really crystallise or unmix.", "cell": "Number 1 of 4. One cell's values scatter about the glass's.", "atoms_in_the_cell": {"Co": 80, "Zr": 19}, "structure": {"method": "A learned potential's quench, relaxed in r²SCAN by VASP.", "cubic_cell_side_angstrom": 10.872, "positions_angstrom": {"Co": [[2.39, 6.65, 1.6], [7.73, 1.24, 10.13], [7.85, 10.79, 4.87], [6.33, 4.9, 7.77], [6.06, 10.23, 0.25], [6.93, 10.8, 2.71], [2.53, 9.98, 8.61], [2.77, 2.31, 10.65], [7.04, 5.99, 0.91], [4.23, 2.09, 5.76], [0.97, 3.22, 8.79], [5.08, 1.41, 0.81], [10.79, 9.44, 2.45], [8.61, 4.96, 2.57], [7.82, 5.32, 9.42], [2.04, 5.27, 3.69], [0.94, 2.84, 2.64], [6.64, 1.28, 6.32], [9.55, 5.34, 0.42], [9.73, 0.02, 9.42], [10.38, 1.57, 7.56], [2.68, 2.39, 4.04], [1.31, 0.32, 3.49], [8.52, 0.15, 7.38], [4.27, 8.74, 5.24], [9.3, 8.8, 7.54], [0.54, 5.73, 5.48], [6.76, 8.38, 1.66], [3.96, 1.11, 9.07], [7.48, 1.8, 1.48], [4.64, 5.84, 0.32], [8.06, 3.63, 0.1], [9.66, 2.98, 1.7], [6.19, 0.65, 8.66], [3.12, 10.85, 4.77], [2.08, 9.18, 1.47], [7.57, 9.63, 9.3], [4.37, 8.4, 0.76], [0.34, 10.1, 7.8], [9.98, 6.25, 7.48], [8.62, 9.15, 3.34], [3.18, 3.2, 8.34], [10.0, 4.55, 9.06], [0.64, 7.95, 8.59], [4.25, 10.76, 7.01], [10.72, 3.69, 6.67], [2.22, 9.22, 6.46], [7.49, 6.85, 3.51], [10.46, 4.1, 4.02], [0.36, 7.88, 6.24], [4.28, 5.85, 8.53], [9.92, 2.24, 10.11], [2.09, 3.88, 5.69], [0.27, 2.03, 4.89], [3.19, 10.64, 10.86], [6.34, 3.53, 5.72], [0.79, 3.58, 0.22], [6.18, 3.96, 1.69], [6.49, 4.76, 3.77], [4.2, 4.41, 6.68], [4.79, 9.67, 9.26], [1.24, 0.97, 9.36], [0.74, 5.92, 10.3], [0.32, 7.66, 0.86], [9.58, 0.98, 3.11], [2.77, 4.77, 10.14], [8.02, 2.88, 3.58], [8.92, 7.38, 1.6], [7.73, 6.97, 7.65], [5.35, 2.6, 7.71], [3.1, 6.43, 5.58], [4.23, 4.37, 4.38], [6.41, 8.79, 4.17], [5.46, 10.83, 4.91], [8.45, 8.02, 5.5], [4.01, 8.08, 7.54], [3.04, 1.19, 2.05], [0.65, 9.6, 10.31], [8.88, 2.01, 5.53], [0.47, 5.17, 1.9]], "Zr": [[0.63, 0.86, 1.0], [3.35, 3.94, 1.73], [4.76, 6.68, 2.86], [5.78, 6.5, 5.85], [8.76, 10.15, 0.86], [4.46, 9.99, 2.59], [10.42, 10.24, 5.25], [2.77, 7.68, 9.99], [1.76, 5.69, 7.76], [10.22, 6.96, 3.65], [1.95, 1.27, 6.76], [5.44, 2.08, 3.45], [8.56, 4.99, 5.59], [6.45, 9.34, 6.92], [2.02, 8.3, 3.94], [5.48, 3.51, 10.08], [9.28, 7.59, 9.84], [8.11, 2.87, 8.08], [6.04, 7.43, 9.67]]}}, "density": {"method": "The volume that VASP's r²SCAN gave after the learned potential's quench.", "known_error": "Against 31 measured amorphous metals it was 3% high on average, and its root-mean-square error in a change was 9%.", "g_per_cm3": 8.33}}